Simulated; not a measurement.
{"formula": "Sr3Ag4Si4", "space_group": "Immm", "property": "orbital make-up of the electronic states", "method": {"name": "r²SCAN, with Löwdin's projections of the states", "program": "our DFT code", "known_error": "In our tests on 61 crystals, our DFT code and VASP agreed within 0.05 eV on a centre and 1 point on a share nine times in ten, but another choice of orbitals often changes a share by 10 to 60% of itself, and typically moves a centre by 0.1 eV, or by 0.3 for an early metal's d and 0.7 for a metal's p."}, "notes": ["Our DFT code projects the states on free atoms' orbitals, made orthogonal by Löwdin's method, and our own script averages over energy, so counts and shares are approximate.", "A shell's centre is the mean energy of the middle 80% of its filled states, over all its element's atoms, and its marks are the means around their 10% and 90% points. Its count includes its share of the bonds, so a formally empty shell has one too.", "Energies are from the Fermi level, and states are counted down to −12 eV, or −17 for Si 3p. A shell may have gaps between its marks, so its centre is a mean and needn't be a level. Weight in a distant band can pull a mark far out, and the centre too.", "Densities of states are of both spins, and are converged to about 5%, except beside narrow peaks and in dips. Those at the Fermi level are averaged over about 0.1 eV, so beside a steep edge they take in its tail.", "The rest of the states lies in shells that aren't named, such as most elements' outer s, or in no orbital, as between the atoms. Most metals' empty p shells aren't projected on, so their neighbours' counts and shares take in part of that weight.", "The empty d shell of Sr is projected on for the shares, and not for the counts.", "The d shell of Sr is wide enough to take in part of the neighbours' states, so its weight at the Fermi level can be too high."], "values": {"filled_shells": {"Ag 4d": {"electrons_per_atom": 9.8, "centre_eV": -5.3, "lower_mark_eV": -6.0, "upper_mark_eV": -4.3}, "Si 3p": {"electrons_per_atom": 3.6, "centre_eV": -2.35, "lower_mark_eV": -5.8, "upper_mark_eV": -0.4}}, "states_at_the_fermi_level_per_eV_per_atom": 0.41, "mean_states_per_eV_per_atom_in_ranges_from_the_fermi_level": {"−1.5 to 0 eV": 0.49, "−0.3 to 0 eV": 0.44, "0 to 0.3 eV": 0.44, "0 to 1.5 eV": 0.33}, "shares_at_the_fermi_level_percent": {"Si 3p": 53, "Sr 4d": 26, "Ag 4d": 8, "the rest": 13}, "states_at_the_fermi_level_per_eV_per_atom_of_its_element": {"Sr 4d": 0.39, "Ag 4d": 0.091, "Si 3p": 0.6}}, "structure": {"cell": {"a": 4.422, "b": 4.456, "c": 25.45}, "sites": [["Sr", "2a", 0, 0, 0], ["Sr", "4j", 0.5, 0, 0.1489], ["Ag", "4i", 0, 0, 0.2499], ["Ag", "4j", 0.5, 0, 0.4037], ["Si", "4i", 0, 0, 0.4541], ["Si", "4j", 0.5, 0, 0.3041]], "relaxed_in": "r²SCAN", "starting_structure": "a calculated one from the Alexandria database"}, "ground_state": {"method": "r²SCAN", "program": "our DFT code", "energy_above_hull_meV_per_atom": 82, "magnetic_order": "none"}, "notes_on_the_results": {"notes": ["Within 1.5 eV of the Fermi level the density of states, per eV and atom and averaged over about 0.1 eV, is highest (0.58) at −1.25 eV. Within 1.5 eV of the Fermi level it is lowest (0.24) at +0.80 eV."]}, "run_times": {"this_property": ["Our DFT code, r²SCAN single point with density of states, 2 runs (11 atoms, 8×8×8 k-mesh, 15×15×15 k-mesh for the density of states): 52 to 64 s each on 16 vCPUs (AMD EPYC).", "Of these, the runs added for the analysis of the shells (methods run: r²SCAN) used 17 vCPU-minutes.", "Of these, the runs added for the analysis of the Fermi level (methods run: r²SCAN) used 14 vCPU-minutes.", "A calculation may also rest on runs that weren't added for it."]}}